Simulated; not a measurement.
{"formula": "NiMnTe4", "space_group": "P2/m", "property": "Bader charges", "method": {"name": "r²SCAN+rVV10, with Bader's analysis of the density", "program": "our DFT code", "known_error": "In our tests on over 100 crystals, our DFT code's and VASP's mean charges of an element differed by 0.01 e in the median, and by about 0.3 e at most, in perchlorates, where our DFT code's match a calculation with all the electrons."}, "notes": ["Sites are numbered by element in the order of the structure's list, and are given only where an element's atoms differ by 0.05 e or more.", "A Bader charge is not an oxidation state: in a salt it's usually smaller, and in an alloy it also counts how the atoms share the space.", "Our own script averages the atoms' charges, and gives any maximum of the density on a bond between two like atoms of a non-metal or metalloid to those atoms.", "Electrons between the atoms, as in an electride, count as an atom's unless the density has a maximum there.", "The values leave out spin–orbit coupling.", "The remaining notes are on the crystal's structure and ground state.", "r²SCAN+rVV10 can give a metal moments that are too large, or that the real one lacks, and can choose the wrong order."], "structure": {"cell": {"a": 5.582, "b": 3.889, "c": 6.769, "beta": 90.87}, "sites": [["Ni", "1a", 0, 0, 0], ["Mn", "1f", 0, 0.5, 0.5], ["Te", "2m", 0.2624, 0, 0.3278], ["Te", "2n", 0.2391, 0.5, 0.8493]], "relaxed_in": "r²SCAN+rVV10", "starting_structure": "a calculated one from the Alexandria database"}, "values": {"mean_charges_e": {"Ni": 0.13, "Mn": 0.83, "Te": -0.24}, "charges_of_unlike_sites_e": {"Te1": -0.32, "Te2": -0.16}, "mean_basin_volumes_Å3": {"Ni": 12.6, "Mn": 12.4, "Te": 30.5}}, "ground_state": {"method": "r²SCAN+rVV10", "program": "our DFT code", "energy_above_hull_meV_per_atom": 35, "magnetic_order": "ferromagnetic"}, "run_times": {"this_property": ["Our DFT code, r²SCAN+rVV10 single point with Bader charges (6 atoms, 672 k-points, spin-polarised): 55 s on 16 vCPUs (AMD EPYC)."]}}